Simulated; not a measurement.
{"property": "hyperfine couplings of a paramagnetic defect, as ESR and ENDOR would see them", "host": "β-Si₃N₄", "formula": "Si3N4", "defect": "Al on a site of Si next to Si on a site of N", "symbol": "Al_Si–Si_N", "charge": 1, "spin_S": "1/2", "lies_on": "site 1 of N's 2 kinds (3 Si at a mean 1.73 Å in the crystal)", "method": "Every coupling is calculated by DFT, and not measured, in the plane-wave PAW program VASP 6.6.1 (a patched build), with the tensors as in Szász, Hornos, Marsman and Gali (Phys. Rev. B 88, 075202). Each is under its method's name: the screened hybrid HSE06; DD-PBE0, an unscreened hybrid with a share of 1/ε∞ = 0.248 of exact exchange (with ε∞ from r²SCAN in our DFT code); the meta-GGA r²SCAN; or the GGA PBEsol. With less exact exchange a trapped carrier tends to spread further. The cell has 168 sites, on r²SCAN's lattice from our DFT code, with the Γ point alone, a cutoff of 400 eV and the PAW files Al_GW, N and Si_GW. The starting structure and the spin came from an earlier search over sites, shapes and spins, in r²SCAN and HSE06 in our DFT code. HSE06 relaxed it at that spin, aiming at forces under 0.05 eV/Å. Each method was then made self-consistent at that one structure and spin, from HSE06's orbitals. The contact term includes VASP's perturbative term for the core's polarisation at N, which VASP finds with a GGA's potential in every method. It leaves out the frozen core's polarisation at Al and Si. The calculation is scalar-relativistic, with no spin–orbit coupling, and so has no g shift and no orbital term. It has no vibrations either. Nuclear spins, moments and abundances are from EasySpin's table, after Stone (IAEA INDC(NDS)-0658 and 0650).", "lab_check": "For nuclei other than transition-metal guests' own, the method passed its check against 73 measured couplings of 45 centres: HSE06's median error in a coupling's size was 7%, with 65 within 30%. DD-PBE0's was 7%, r²SCAN's 10% and PBEsol's 19%. HSE06's median error in 16 measured quadrupole couplings' sizes was 8%, and 58 of 71 centres had the point group of their source's model. Signs weren't checked, and many of the measured values were read from abstracts or from others' tables. Another 8 measured centres have no finished calculation.", "known_error": "In tests in HSE06 on a few centres, the largest coupling of the atom with the most spin changed by up to 7% in a cell twice as large (5 centres, in SiC, AlN, Si₃N₄ and HfO₂), by up to 3% with a higher cutoff and finer grids (9 centres), and by under 1% when relaxed further (10). In the first two of those tests, weaker couplings changed by up to 11% and 6%. All of those were at the Γ point. For five more centres in smaller cells of InGaZnO₄, In₂O₃ and ZnO, three of them at a mean-value point, the higher cutoff and finer grids changed none by over 4%. In narrower gaps the spin reaches further, and the errors are larger: for Se⁺ in Si, in PBEsol, 512 sites on a mesh changed the nearest Si's coupling by about 20%, and a weaker one by over a factor of two. Each PAW file was tested on a few small radicals or free ions, against all-electron X2C in PySCF in the same functional, with the coupling's operator by our own code. Each isotope below has VASP's error in a for the worst test with s-like spin, and for the worst with pure p or d spin, whose a comes from polarisation alone, where there was such a test. Those errors are percentages of the all-electron HSE06 value, and a positive one lies on the side away from zero. With p or d spin, much of r²SCAN's and PBEsol's difference from HSE06 in a is this error in the core's treatment, so b and the atoms' spins compare the functionals more fairly. The field gradients weren't tested in that way. Quadrupole couplings of B, Zn, Ga, Ge and In may be somewhat off. Searching 61 defects again, with three times the random moves, found a lower state at 7 of their 183 stable charges (4%).", "definitions": "Couplings are for H = S·A·I, with the state's whole spin S, and include the sign of the isotope's magnetic moment. The isotropic part a is the contact term. The axial part b is half of the dipolar principal value of largest size, so an axial tensor has a + 2b along its axis and a − b across it. At g = 2, 28.0 MHz splits a line by 1 mT. Vzz is the electric field gradient's principal value of largest size, and η is |Vxx − Vyy|/|Vzz|. In the methods other than HSE06, b and Vzz are from the principal values whose axes lie nearest to HSE06's. An atom's spin is the net spin, in electrons, of all the space that is nearer to it than to any other atom, so a vacancy's is shared among its neighbours. The parts by angular momentum are those within its PAW sphere, which misses much of a diffuse orbital and can take in some of a neighbour's. Places are in Å from the defect's middle. They and the axes are in the Cartesian frame of the primitive cell below. A small v is a vacancy.", "notes": ["In the search this charge was never the lowest, at any Fermi level in the gap, so it would be seen only out of equilibrium, as after light or irradiation.", "The quadrupole coupling of Al may be somewhat too small, through its PAW file."], "structure_in_HSE06": {"in_words": "One Al lies 0.79 Å from a 4-fold site of Si, with 3 N at 1.77 to 1.79 Å and 1 Si at 2.49 Å. One Si lies 0.63 Å from a 3-fold site of N, with 1 N at 1.92 Å, 2 Si at 2.21 Å and 1 Al at 2.49 Å. Those two atoms are 2.49 Å apart.", "atoms_as_element_x_y_z_spin": ["Al -0.97 0.72 -0.32 0.10", "Si 0.97 -0.72 0.32 0.48", "N -0.39 1.32 -1.88 0.02", "N -1.91 -0.79 -0.31 0.08", "N -0.44 1.34 1.28 0.10", "N 1.05 -0.80 2.23 0.01", "Si 0.82 -2.84 -0.27 0.03", "Si 2.93 0.10 -0.28 0.03"]}, "spin_on_all_atoms_by_element": {"HSE06": {"Al": 0.1, "N": 0.32, "Si": 0.58}, "DD-PBE0": {"Al": 0.1, "N": 0.32, "Si": 0.58}, "r²SCAN": {"Al": 0.09, "N": 0.33, "Si": 0.57}, "PBEsol": {"Al": 0.09, "N": 0.35, "Si": 0.56}}, "isotopes": {"²⁹Si": {"I": "1/2", "γ/2π_MHz/T": -8.465, "natural_abundance_percent": 4.6832, "tests_on_radicals": {"with s-like spin": {"all_electron_a_in_HSE06_MHz": -416, "VASP's_error_percent": {"HSE06": 1, "r²SCAN": -5, "PBEsol": 2}}, "with pure p spin": {"all_electron_a_in_HSE06_MHz": -145, "VASP's_error_percent": {"HSE06": 3, "r²SCAN": -15, "PBEsol": 8}}, "VASP's_error_in_b_in_HSE06_percent": -1}}, "²⁷Al": {"I": "5/2", "γ/2π_MHz/T": 11.103, "Q_barn": 0.1466, "natural_abundance_percent": 100.0, "tests_on_radicals": {"with s-like spin": {"all_electron_a_in_HSE06_MHz": 640, "VASP's_error_percent": {"HSE06": -1, "r²SCAN": -5, "PBEsol": 0}}, "with pure p spin": {"all_electron_a_in_HSE06_MHz": -118, "VASP's_error_percent": {"HSE06": 4, "r²SCAN": 11, "PBEsol": -4}}, "VASP's_error_in_b_in_HSE06_percent": 0}}, "¹⁴N": {"I": "1", "γ/2π_MHz/T": 3.078, "Q_barn": 0.02044, "natural_abundance_percent": 99.632, "tests_on_radicals": {"with s-like spin": {"all_electron_a_in_HSE06_MHz": 127, "VASP's_error_percent": {"HSE06": 2, "r²SCAN": 13, "PBEsol": 5}}, "with pure p spin": {"all_electron_a_in_HSE06_MHz": 26.2, "VASP's_error_percent": {"HSE06": 6, "r²SCAN": 67, "PBEsol": 22}}, "VASP's_error_in_b_in_HSE06_percent": 3}}}, "about_the_shells": "No symmetry was imposed on the runs. The approximate point group has those of the crystal's operations that keep the nearby atoms within 0.07 Å (0.2 Å in a flexible network, if its bonds match), and the main spins and their couplings within 15%, in HSE06 or on a mesh if one was run. Spins and tensors are averaged over it, since the supercell and its k-point often have less symmetry than the defect. Where they split like nuclei by more than that, the group found is too low. A shell is the nuclei of one element that lie about as far from the defect's middle and whose principal values match within about 5% of the largest, by symmetry or by chance. Its values are their mean, and its place, neighbours and axis are those of one of them. Only the defect's own atoms, those with the most spin and the most strongly coupled are given, and none that lies nearly as close to the defect's image in the next cell. The values are for one frozen structure, whose spin can be gathered on fewer atoms than ESR finds. A real centre that hops or tunnels between like distortions shows their average, and one on another of the host's sites may differ.", "approximate_point_group": "C1", "shells": [{"nucleus": "²⁹Si", "count": 1, "role": "the defect's own and the one with the most spin in HSE06", "place_Å": "0.97 -0.72 0.32", "neighbours": "1 N at 1.92 Å, 2 Si at 2.21 Å and 1 Al at 2.49 Å", "spin_on_each_atom": {"HSE06": 0.478, "DD-PBE0": 0.479, "r²SCAN": 0.474, "PBEsol": 0.439}, "spin_in_its_sphere_in_HSE06": {"s": 0.033, "p": 0.218, "d": 0.004}, "isotropic_a_MHz": {"HSE06": -260, "DD-PBE0": -260, "r²SCAN": -288, "PBEsol": -232}, "axial_b_MHz": {"HSE06": -73.3, "DD-PBE0": -73.4, "r²SCAN": -72.4, "PBEsol": -67.1}, "principal_values_in_HSE06_MHz": [-407, -188, -185], "axis_of_b_in_HSE06": "0.83 -0.55 0.11"}, {"nucleus": "²⁷Al", "count": 1, "role": "the defect's own", "place_Å": "-0.97 0.72 -0.32", "from_the_nearest_atom_with_the_most_spin_Å": 2.49, "neighbours": "3 N at 1.77 to 1.79 Å and 1 Si at 2.49 Å", "spin_on_each_atom": {"HSE06": 0.096, "DD-PBE0": 0.096, "r²SCAN": 0.092, "PBEsol": 0.088}, "spin_in_its_sphere_in_HSE06": {"p": 0.016, "d": 0.02}, "isotropic_a_MHz": {"HSE06": -7.78, "DD-PBE0": -7.52, "r²SCAN": -4.73, "PBEsol": 3.21}, "axial_b_MHz": {"HSE06": 9.15, "DD-PBE0": 9.16, "r²SCAN": 8.81, "PBEsol": 8.14}, "principal_values_in_HSE06_MHz": [-17.1, -16.7, 10.5], "axis_of_b_in_HSE06": "0.75 -0.67 0.04", "quadrupole_coupling_eQVzz/h_MHz": {"HSE06": 24.7, "DD-PBE0": 24.7, "r²SCAN": 23.4, "PBEsol": 23.2}, "η_in_HSE06": 0.24}, {"nucleus": "²⁹Si", "count": 1, "place_Å": "2.93 0.10 -0.28", "from_the_nearest_atom_with_the_most_spin_Å": 2.21, "neighbours": "3 N at 1.70 to 1.73 Å and 1 Si at 2.21 Å", "spin_on_each_atom": {"HSE06": 0.032, "DD-PBE0": 0.032, "r²SCAN": 0.03, "PBEsol": 0.032}, "spin_in_its_sphere_in_HSE06": {"s": 0.004, "p": 0.01, "d": 0.004}, "isotropic_a_MHz": {"HSE06": -33.0, "DD-PBE0": -33.0, "r²SCAN": -31.5, "PBEsol": -30.2}, "axial_b_MHz": {"HSE06": -4.5, "DD-PBE0": -4.5, "r²SCAN": -4.19, "PBEsol": -4.01}, "principal_values_in_HSE06_MHz": [-42.0, -28.7, -28.4], "axis_of_b_in_HSE06": "0.80 0.59 -0.12"}, {"nucleus": "¹⁴N", "count": 1, "place_Å": "-0.44 1.34 1.28", "from_the_nearest_atom_with_the_most_spin_Å": 2.67, "neighbours": "2 Si at 1.68 to 1.71 Å and 1 Al at 1.79 Å", "spin_on_each_atom": {"HSE06": 0.099, "DD-PBE0": 0.099, "r²SCAN": 0.101, "PBEsol": 0.098}, "spin_in_its_sphere_in_HSE06": {"s": 0.01, "p": 0.065}, "isotropic_a_MHz": {"HSE06": 26.3, "DD-PBE0": 26.3, "r²SCAN": 29.2, "PBEsol": 22.4}, "core's_part_of_a_in_HSE06_MHz": -4.68, "axial_b_MHz": {"HSE06": 5.14, "DD-PBE0": 5.14, "r²SCAN": 5.34, "PBEsol": 4.89}, "principal_values_in_HSE06_MHz": [36.5, 21.2, 21.0], "axis_of_b_in_HSE06": "-0.51 0.62 0.60", "quadrupole_coupling_eQVzz/h_MHz": {"HSE06": -1.05, "DD-PBE0": -1.05, "r²SCAN": -0.97, "PBEsol": -0.94}, "η_in_HSE06": 0.99}, {"nucleus": "²⁹Si", "count": 1, "place_Å": "0.82 -2.84 -0.27", "from_the_nearest_atom_with_the_most_spin_Å": 2.21, "neighbours": "3 N at 1.71 to 1.73 Å and 1 Si at 2.21 Å", "spin_on_each_atom": {"HSE06": 0.031, "DD-PBE0": 0.031, "r²SCAN": 0.028, "PBEsol": 0.032}, "spin_in_its_sphere_in_HSE06": {"s": 0.003, "p": 0.009, "d": 0.004}, "isotropic_a_MHz": {"HSE06": -23.7, "DD-PBE0": -23.7, "r²SCAN": -22.0, "PBEsol": -20.6}, "axial_b_MHz": {"HSE06": -4.56, "DD-PBE0": -4.57, "r²SCAN": -4.24, "PBEsol": -4.08}, "principal_values_in_HSE06_MHz": [-32.9, -19.7, -18.6], "axis_of_b_in_HSE06": "0.37 0.89 0.27"}, {"nucleus": "¹⁴N", "count": 1, "place_Å": "-1.91 -0.79 -0.31", "from_the_nearest_atom_with_the_most_spin_Å": 2.94, "neighbours": "2 Si at 1.70 to 1.71 Å and 1 Al at 1.78 Å", "spin_on_each_atom": {"HSE06": 0.082, "DD-PBE0": 0.082, "r²SCAN": 0.085, "PBEsol": 0.087}, "spin_in_its_sphere_in_HSE06": {"s": 0.009, "p": 0.053}, "isotropic_a_MHz": {"HSE06": 23.4, "DD-PBE0": 23.4, "r²SCAN": 25.7, "PBEsol": 20.9}, "core's_part_of_a_in_HSE06_MHz": -3.74, "axial_b_MHz": {"HSE06": 4.12, "DD-PBE0": 4.12, "r²SCAN": 4.33, "PBEsol": 4.16}, "principal_values_in_HSE06_MHz": [31.7, 19.4, 19.2], "axis_of_b_in_HSE06": "0.99 -0.10 0.10", "quadrupole_coupling_eQVzz/h_MHz": {"HSE06": 1.25, "DD-PBE0": 1.25, "r²SCAN": 1.22, "PBEsol": 1.14}, "η_in_HSE06": 0.91}, {"nucleus": "²⁹Si", "count": 1, "place_Å": "-0.51 3.04 1.20", "from_the_nearest_atom_with_the_most_spin_Å": 4.13, "neighbours": "4 N at 1.71 to 1.76 Å", "spin_on_each_atom": {"HSE06": 0.008, "DD-PBE0": 0.008, "r²SCAN": 0.008, "PBEsol": 0.009}, "spin_in_its_sphere_in_HSE06": {"s": 0.002, "p": 0.003, "d": 0.003}, "isotropic_a_MHz": {"HSE06": -14.0, "DD-PBE0": -14.1, "r²SCAN": -15.3, "PBEsol": -16.1}, "axial_b_MHz": {"HSE06": -1.66, "DD-PBE0": -1.66, "r²SCAN": -1.71, "PBEsol": -1.6}, "principal_values_in_HSE06_MHz": [-17.3, -12.4, -12.3], "axis_of_b_in_HSE06": "0.15 0.96 -0.24"}, {"nucleus": "¹⁴N", "count": 1, "place_Å": "2.46 -3.35 -0.31", "from_the_nearest_atom_with_the_most_spin_Å": 3.09, "neighbours": "3 Si at 1.72 to 1.73 Å", "spin_on_each_atom": {"HSE06": 0.043, "DD-PBE0": 0.043, "r²SCAN": 0.045, "PBEsol": 0.048}, "spin_in_its_sphere_in_HSE06": {"s": 0.004, "p": 0.027}, "isotropic_a_MHz": {"HSE06": 10.7, "DD-PBE0": 10.7, "r²SCAN": 11.9, "PBEsol": 9.9}, "core's_part_of_a_in_HSE06_MHz": -1.96, "axial_b_MHz": {"HSE06": 2.17, "DD-PBE0": 2.16, "r²SCAN": 2.34, "PBEsol": 2.29}, "principal_values_in_HSE06_MHz": [15.0, 8.58, 8.46], "axis_of_b_in_HSE06": "-0.23 0.97 0.12", "quadrupole_coupling_eQVzz/h_MHz": {"HSE06": -2.07, "DD-PBE0": -2.07, "r²SCAN": -1.98, "PBEsol": -1.89}, "η_in_HSE06": 0.17}], "agreement_between_methods": {"about": "Each is against HSE06. The overlap is 1 − Σ|s − s′|/Σ(|s| + |s′|) over all atoms, and is 1 where their spins are the same. The counts and the mean are over the shells above that have a principal value of 5 MHz or more in HSE06, and the mean is of the changes' sizes, in the principal value whose axis lies nearest to that of HSE06's largest. DD-PBE0 has nearly HSE06's share of exact exchange in this host, so their agreement is little test.", "DD-PBE0": {"overlap_of_the_atoms'_spins": 1.0, "shells_with_the_same_sign_of_a": "8 of 8", "same_strongest_shell": true, "mean_change_in_the_largest_principal_value_percent": 0}, "r²SCAN": {"overlap_of_the_atoms'_spins": 0.98, "shells_with_the_same_sign_of_a": "8 of 8", "same_strongest_shell": true, "mean_change_in_the_largest_principal_value_percent": 9}, "PBEsol": {"overlap_of_the_atoms'_spins": 0.95, "shells_with_the_same_sign_of_a": "7 of 8", "same_strongest_shell": true, "mean_change_in_the_largest_principal_value_percent": 17}}, "host_crystal": {"space_group": "P6_3/m", "primitive_cell_Å": ["0.0000 0.0000 -2.9061", "3.8027 -6.5865 0.0000", "-7.6055 0.0000 0.0000"], "supercell_matrix": [[0, 2, 1], [0, 1, -1], [-4, -1, 0]], "nearest_image_Å": 13.2}, "run_times": ["a rough start in PBEsol or PBEsol+U, an HSE06 relaxation, and the couplings in HSE06 and then in the three other methods, in VASP (168 atoms): 3,678 s on 16 vCPUs (AMD EPYC)."]}